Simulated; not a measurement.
{"formula": "Mn2GaC", "space_group": "P6_3/mmc", "property": "relaxed structure and formation energy", "method": {"name": "r²SCAN", "program": "dft", "known_error": "On magnetic metals in our tests, it missed measured formation enthalpies by 0.08 eV per atom and volumes by 2% on average. Its competing phases and elements may have used one too. Put on one zero, their energies agreed within 0.13 meV per atom in nine of ten, but about one magnetic run in fifty ended in another state."}, "notes": ["A learned potential took the relaxation's first steps, and DFT finished it. No distortion of lower symmetry was looked for, except any that an order of spins or orbitals brings, so the crystal may be unstable against one.", "The hull is built from a list of measured and predicted phases of these elements, in the same method. Most of those were relaxed by a learned potential and then loosely by DFT, which in a few left the potential's cell as it was.", "In our tests the cohesive energies of 22 transition metals missed by 0.4 eV per atom on average, and a compound carries its elements' errors in proportion.", "The states at the Fermi level are averaged over about 0.1 eV.", "Our list of phases has no other structure of this formula, so none was compared.", "r²SCAN can give a metal moments that are too large, or that the real one lacks, and can choose the wrong order."], "structure": {"cell": {"a": 2.881, "c": 12.56}, "sites": [["Mn", "4f", "1/3", "2/3", 0.5855], ["Ga", "2c", "1/3", "2/3", 0.25], ["C", "2a", 0, 0, 0]], "relaxed_in": "r²SCAN", "before_relaxation": {"source": "a calculated one, made by putting other elements into a structure from the Materials Project or the Crystallography Open Database and relaxing it with the learned potential PET-OMat", "space_group": "P6_3/mmc", "cell": {"a": 2.897, "c": 12.278}, "sites": [["Mn", "4f", "1/3", "2/3", 0.5846], ["Ga", "2c", "1/3", "2/3", 0.25], ["C", "2a", 0, 0, 0]]}}, "values": {"formation_energy_eV_per_atom": -0.173, "energy_above_hull_meV_per_atom": 0, "cohesive_energy_eV_per_atom": 4.4, "band_gap_eV": 0.0, "states_at_fermi_level_per_eV_per_atom": 0.39, "unenhanced_sommerfeld_coefficient_mJ_per_K2_per_mol_of_atoms": 0.91, "density_g_per_cm3": 7.05, "volume_Å3_per_atom": 11.29, "magnetic_order": "antiferromagnetic", "kind_of_order_is_decided_in_this_method": true, "net_moment_μB_per_formula_unit": 0.0, "dimensions_of_bonding": 3, "is_polar": false, "nearest_neighbours_Å": {"Mn–C": 1.98, "Mn–Ga": 2.65}, "neighbours": {"Mn": "3 C at 1.98 Å, 3 Ga at 2.65 Å and 9 Mn (3 at 2.72 and 6 at 2.88 Å)", "Ga": "6 Mn at 2.65 Å and 6 Ga at 2.88 Å [anticuboctahedron]", "C": "6 Mn at 1.98 Å [CMn₆ octahedron, angles 87 to 93°]"}, "lowest_mixture_of_other_formulas": [{"formula": "Mn3GaC", "space_group": "Pm-3m", "share_of_atoms": 0.625, "formation_energy_eV_per_atom": -0.159, "structure_is_from": "the Materials Project"}, {"formula": "MnGa", "space_group": "P4/mmm", "share_of_atoms": 0.25, "formation_energy_eV_per_atom": -0.236, "structure_is_from": "the Materials Project"}, {"formula": "C", "share_of_atoms": 0.125}], "energy_above_that_mixture_meV_per_atom": -15}, "measured": ["Measured: density 6.96 g/cm³ (theoretical density from lattice parameters)."], "notes_on_the_results": {"notes": ["Through its 3 C, Mn shares edges with 3 Mn, and corners with 9 Mn (Mn–C–Mn 93 to 180°). That count leaves out Ga.", "The formation energy is relative to antiferromagnetic δ-Mn (lower in r²SCAN than its usual form), α-Ga and graphite.", "The relaxed crystal is itself among the listed phases, one built by analogy with a form of Cr₂GaC."]}, "run_times": {"relaxation_and_ground_state": ["The learned potential PET-OMat, first guess at the structure, which DFT may not use (8 atoms): 7 s on 4 vCPUs (Intel Xeon).", "r²SCAN single point, 17 runs: from 6 s (8 atoms, 507 k-points, spin-polarised, light settings) to 60 s (16 atoms, 392 k-points, spin-polarised, light settings) on 4 vCPUs, summing to 4.6 min.", "r²SCAN relaxation, 4 runs (spin-polarised): from 10 s (8 atoms, 507 k-points, 6 steps) to 2.0 min (16 atoms, 216 k-points, 6 steps) on 4 vCPUs, summing to 3.1 min.", "r²SCAN single point, 2 runs (8 atoms, 784 k-points, spin-polarised, light settings): 16 to 25 s each on 4 vCPUs.", "r²SCAN relaxation (8 atoms, 507 k-points, spin-polarised, 6 steps): 92 s on 4 vCPUs (AMD EPYC 9R45).", "r²SCAN single point with band energies (8 atoms, 1,156 k-points, bands at 338 k-points, spin-polarised): 50 s on 4 vCPUs (Intel Xeon Platinum 8488C).", "Together these used 44 vCPU-minutes."]}}